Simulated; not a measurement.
{"material": "rutile TiO₂ with 1 La for Ti and 1 interstitial H in 8 formula units, in the lowest arrangement found, stress-free", "wanted": "its permittivity, soft modes and gap, as a capacitor's dielectric", "series": ["rutile TiO₂ with 1 M for Ti and 1 interstitial H in 8 formula units, in the lowest arrangement found, stress-free: M changes", "rutile TiO₂ with n times 1 La for Ti and 1 interstitial H, in the lowest arrangement found, stress-free: the share changes", "rutile TiO₂ with 1 La for Ti in 8 formula units, made neutral, in the lowest arrangement found, stress-free: what makes it neutral changes"], "method": "Plane-wave PAW DFT in VASP 6.6.1 (a patched build, r10), at 0 K and without spin, in a neutral periodic cell, Ti₇LaHO₁₆. It has a cutoff of 600 eV, mostly the GW potentials, a correction for Pulay stress, and 16 k-points, moved a quarter of a step off Γ. The learned potential PET-MAD relaxed all 5 distinct arrangements of the added and missing atoms. It then searched for distortions from 184 shaken starts, and PBEsol relaxed its lowest 6 minima and went on from the lowest. The arrangements had two searches, of which the second and longer favoured symmetric ones, and replaced the first only if PBEsol put it 3 meV per formula unit lower. Each functional relaxed the atoms and the lattice itself, and went on downhill wherever a vibration at Γ was unstable, alone or with a strain, whose stiffness was taken from the learned potential. So only distortions with this cell's period were tried. Force constants are by central differences: along all 72 directions in PBEsol, and along the soft and polar ones (14 in r²SCAN+rVV10 and 15 in the LDA) in the others, with PBEsol's between the rest. Optical permittivities and Born charges are by perturbation theory, which VASP doesn't have for meta-GGAs. So each permittivity that is labelled r²SCAN+rVV10 has that functional's structure and forces, but PBEsol's optical part and Born charges on that structure. For fields of 1 MV/cm, the atoms are relaxed at fixed strain under the field's forces on their zero-field Born charges, with the symmetry that the field leaves. Gaps are on a finer mesh through Γ. A hybrid's is for the r²SCAN+rVV10 structure, as PBEsol's gap there plus the hybrid's change from it on a coarse mesh. The dielectric-dependent hybrid is PBE0 with its share of exact exchange set to 1 over PBEsol's mean optical permittivity there.", "definitions": "Permittivities are relative and at fixed strain, for one domain with classical ions at 0 K, and have no part from moving walls, hopping defects or carriers. a, b and c are the conventional axes of the ideal rutile structure, as this cell deforms them. Where it shears them, values along a, b and c are along the three perpendicular directions that lie nearest to them. A mean is a third of the trace. A numerical range is for every force constant being 0.1 eV/Å² stiffer or softer, and a permittivity is given as over a value where a direction that carries a dipole is too flat to resolve. The permittivity between two fields is the change in electric displacement over the change in field, each applied to the relaxed cell. An axis's soft mode is the lowest transverse vibration that gives at least a tenth of the ions' permittivity along it, or else the one that gives most. Where several give about a tenth, a slight change in the forces can change which that is. A negative frequency is an imaginary one. A polar distortion is one that allows a polarisation which the ions on their ideal sites wouldn't, and may be only a dopant's off-centring. Shifts are from the nearest ideal sites, less the anions' mean shift. Their polarisation has no part from the electrons, and includes that of the atoms that move around a dopant or vacancy, which isn't ferroelectricity. Space groups hold within 0.012 Å, and coordinations are Hoppe's effective ones. A cell's framework is the bonds of the cations on Ti's sites, up to 1.3 times each one's mean length. The cell counts as its phase while it keeps most of the ideal framework's bonds, gains few others, and keeps roughly its shape, so it may be tilted, distorted, or rebuilt around a dopant.", "known_errors": ["Against measurements, where the first method is judged by marks that were set beforehand. In these checks alone, a cell with any polar distortion counts as having a 1/ε of 0, since none of the measured crystals is ferroelectric.", "1/ε of rutile, anatase, SnO₂ and GeO₂ at room temperature, in r²SCAN+rVV10, PBEsol and the LDA: 7 values are off by a mean 27%, 31% and 21%, or with signs −23%, −31% and −19% (mark 20%). That misses.", "1/ε of rutile, titanates and BaZrO₃ under 50 K, in r²SCAN+rVV10, PBEsol and the LDA: 6 values are off by a mean 32%, 49% and 31%, or with signs −27%, −49% and −2.7% (mark 20%). That misses.", "1/ε between undoped oxides or their axes, in r²SCAN+rVV10, PBEsol and the LDA: 20 changes are off by 23%, 24% and 26% of their mean size (mark 50%); the sign is right in 20, 20 and 20 of 20 (mark 80%). That passes. Scored again afterwards, with each polar cell's own permittivity: 20 changes are off by 24%, 26% and 26% of their mean size; the sign is right in 20, 19 and 20 of 20.", "1/ε with doping or alloying, in rutile, perovskites and MgO, where Al in rutile has only a sign, in r²SCAN+rVV10, PBEsol and the LDA: 7 changes are off by 132%, 122% and 136% of their mean size (mark 50%); the sign is right in 8, 5 and 7 of 10 (mark 80%). That misses. Scored again afterwards, with each polar cell's own permittivity: 7 changes are off by 62%, 72% and 63% of their mean size; the sign is right in 8, 6 and 7 of 10.", "SrTiO₃'s permittivity between ±1 MV/cm at room temperature, from a fit that is probably extrapolated, and which of two directions in rutile a field lowers more, in r²SCAN+rVV10, PBEsol and the LDA: 1 value is off by 39%, 54% and 17%, or with signs 39%, 54% and 17% (mark 30%); the sign is right in 1, 1 and 1 of 1 (mark 100%). That misses.", "Undoped oxides' soft modes at room temperature, in r²SCAN+rVV10, PBEsol and the LDA: 11 values are off by a mean 17%, 27% and 15%, or with signs −14%, −27% and −9% (mark 15%). That misses.", "Undoped oxides' lattice constants at room temperature, in r²SCAN+rVV10, PBEsol and the LDA: 12 values are off by a mean 0.2%, 0.3% and 1.2%, or with signs −0.2%, −0.3% and −1.2% (mark 0.5%). That passes.", "Undoped oxides' optical permittivity, which for the first method is PBEsol's on its structure, in r²SCAN+rVV10, PBEsol and the LDA: 7 values are off by a mean 15%, 16% and 15%, or with signs 15%, 16% and 15% (mark 10%). That misses.", "Undoped oxides' gaps, mostly optical ones, in HSE06, the dielectric-dependent hybrid, r²SCAN+rVV10, PBEsol and the LDA: 18 values are off by a mean 8%, 6%, 29%, 42% and 40%, or with signs −2.6%, 3.0%, −29%, −42% and −40% (mark 10%); 11 changes are off by 38%, 20%, 38%, 48% and 43% of their mean size (mark 50%); the sign is right in 10, 11, 10, 9 and 10 of 11 (mark 80%). That passes.", "Undoped rutile TiO₂ is much too soft here. Its permittivity in r²SCAN+rVV10 is about 270 along a and 440 along c, against a measured 90 and 167 at room temperature, and 115 and 251 at 4 K (Samara and Peercy). So it probably turns polar too readily with strain or dopants. In PBEsol even the stress-free crystal distorts, by its vibration at (½, ½, ¼), which the real one doesn't.", "A ferroelectric cell's permittivity is that of one frozen domain. So a dopant or strain that makes it more polar can lower it here, and yet raise it at room temperature, by bringing the Curie point nearer. No such permittivity has a check against measurements.", "A finer k-mesh moved a soft mode's force constant by up to 0.1 eV/Å² in rutile, anatase and SrTiO₃, which is about 3% of a permittivity of 100, and 30% of one of 1,000. Equivalent axes can differ by as much. Four cases were repeated whole on finer meshes, which moved their gaps by under 1%.", "In the first 63 repeats in Quantum ESPRESSO, with other potentials, PBEsol's 1/ε differed by a median 3%. Soft crystals differed more: KTaO₃'s permittivity was about 330 here and 2,500 there, and BaO's 109 and 75.", "A doped cell is one arrangement, and not an average over them. So the arrangement, and the cell's shape, can decide the sign of a change, and of a trend with the share.", "The learned potential slightly favours polar forms. Of the first 135 cells that were searched again from another seed, two ended lower, by 1 and 4 meV per formula unit. "], "doubts": ["Some of these results are doubtful; see the notes after them."], "static_permittivity_along_a_b_c": {"r²SCAN+rVV10": [33.4, 33.0, 54.2], "PBEsol": [34.2, 33.8, 52.3], "LDA": [30.6, 30.0, 47.1]}, "mean_static_permittivity": {"r²SCAN+rVV10": 40.2, "PBEsol": 40.1, "LDA": 35.9}, "principal_static_permittivities": {"r²SCAN+rVV10": [15.7, 50.1, 54.7], "PBEsol": [15.5, 51.2, 53.5], "LDA": [15.6, 44.5, 47.7]}, "optical_permittivity_along_a_b_c": {"PBEsol on the r²SCAN+rVV10 structure": [5.65, 5.51, 6.5], "PBEsol": [5.6, 5.45, 6.44], "LDA": [5.72, 5.56, 6.55]}, "along c (the most polarisable axis in PBEsol)": {"static_permittivity's_numerical_range": {"r²SCAN+rVV10": [52.7, 55.8], "PBEsol": [51.0, 53.8], "LDA": [46.1, 48.3]}, "permittivity_between_fields_of_±1_MV_per_cm": {"r²SCAN+rVV10": 54.9, "PBEsol": 52.6, "LDA": 47.3}, "polarisation_gained_in_each_field_uC_per_cm2": {"r²SCAN+rVV10": [4.47, 5.08], "PBEsol": [4.38, 4.75], "LDA": [3.97, 4.23]}, "energy_stored_in_each_field_J_per_cm3": {"r²SCAN+rVV10": [2.19, 2.6], "PBEsol": [2.16, 2.41], "LDA": [1.97, 2.14]}}, "soft_mode_along_a_b_c_per_cm": {"r²SCAN+rVV10": [232, 232, 118], "PBEsol": [216, 216, 204], "LDA": [231, 231, 126]}, "its_share_of_the_ions'_permittivity": {"r²SCAN+rVV10": [0.44, 0.35, 0.2], "PBEsol": [0.12, 0.15, 0.29], "LDA": [0.18, 0.15, 0.13]}, "the_cell's_lowest_and_highest_optical_vibration_per_cm": {"PBEsol": [86, 3541]}, "gap_eV": {"r²SCAN+rVV10": 3.0, "PBEsol": 2.67, "LDA": 2.64, "HSE06": 4.22, "dielectric-dependent hybrid": 4.2}, "dielectric-dependent_hybrid's_share_of_exact_exchange": 0.17, "space_group": {"r²SCAN+rVV10": "P1, whose arrangement is itself polar", "PBEsol": "P1, whose arrangement is itself polar", "LDA": "P1, whose arrangement is itself polar"}, "a_b_c_A": {"r²SCAN+rVV10": [4.983, 4.896, 2.987], "PBEsol": [5.009, 4.938, 2.965], "LDA": [4.94, 4.864, 2.951]}, "angles_deg": {"r²SCAN+rVV10": [90.0, 90.1, 81.1], "PBEsol": [90.0, 90.1, 80.2], "LDA": [90.0, 90.2, 80.9]}, "volume_per_formula_unit_A3": {"r²SCAN+rVV10": 36.0, "PBEsol": 36.13, "LDA": 35.01}, "mean_polar_shift_of_Ti_along_a_b_c_A": {"r²SCAN+rVV10": [-0.038, -0.024, 0.018], "PBEsol": [-0.042, -0.028, 0.015], "LDA": [-0.039, -0.026, 0.015]}, "polarisation_of_the_ions'_shifts_by_formal_charges_uC_per_cm2": {"r²SCAN+rVV10": 7.5, "PBEsol": 7.6, "LDA": 7.7}, "what_explains_them_in_r²SCAN+rVV10": {"by_element": {"Ti": {"mean_bond_A": 1.922, "shortest_bond_A": 1.772, "coordination": 5.2, "largest_shift_A": 0.55, "mean_PBEsol_born_charge_along_a_b_c_e": [5.27, 5.12, 6.37]}, "La": {"mean_bond_A": 2.373, "shortest_bond_A": 2.294, "coordination": 5.9, "largest_shift_A": 0.52, "mean_PBEsol_born_charge_along_a_b_c_e": [4.44, 4.04, 5.1]}, "O": {"largest_shift_A": 0.53, "mean_PBEsol_born_charge_along_a_b_c_e": [-2.61, -2.52, -3.13]}, "H": {"mean_bond_A": 0.968, "shortest_bond_A": 0.968, "coordination": 1.0, "largest_shift_A": 0.27, "mean_PBEsol_born_charge_along_a_b_c_e": [0.45, 0.51, 0.35]}}, "framework's_bonds": {"ideal": 48, "lost": 3, "new": 1}, "valence_edge": {"over_the_mean_potential_at_the_oxygen_cores_eV": 122.36, "elements'_shares": {"O": 0.96}}, "conduction_edge": {"over_the_mean_potential_at_the_oxygen_cores_eV": 125.36, "elements'_shares": {"Ti": 0.93, "O": 0.06}}}, "changes": {"from": "rutile TiO₂, stress-free", "1000 over the mean static permittivity": {"r²SCAN+rVV10": 21.8, "PBEsol": 22.8, "LDA": 23.7, "methods_agree_on_the_sign": "yes"}, "the permittivity between fields of ±1 MV/cm along the most polarisable axis": {"r²SCAN+rVV10": -249.1, "PBEsol": -362.4, "LDA": -224.7, "methods_agree_on_the_sign": "yes"}, "the gap, in eV": {"r²SCAN+rVV10": 0.79, "PBEsol": 0.8, "LDA": 0.8, "HSE06": 0.82, "dielectric-dependent hybrid": 1.2, "methods_agree_on_the_sign": "yes"}}, "r²SCAN+rVV10_structure": {"cell_A": [[5.351, 5.267, -0.003], [4.586, -4.495, -0.006], [-4.962, -0.388, -5.969]], "fractional_positions": {"Ti": "0.3645 0.8783 0.7675; 0.1173 0.6207 0.2442; 0.9045 0.3649 0.7264; 0.6334 0.1268 0.2508; 0.9173 0.0008 0.9774; 0.8212 0.7487 0.5030; 0.4436 0.5168 0.0274", "La": "0.3118 0.2156 0.5012", "O": "0.3731 0.2020 0.8176; 0.3982 0.5992 0.8022; 0.0637 0.7411 0.5070; 0.3813 0.7929 0.4997; 0.0907 0.3063 0.2015; 0.0575 0.8861 0.1836; 0.1934 0.5166 0.0155; 0.8821 0.0646 0.7385; 0.8726 0.6831 0.7406; 0.6157 0.2585 0.5035; 0.9504 0.2553 0.5045; 0.6353 0.4452 0.2657; 0.3574 0.0069 0.0347; 0.6784 0.9972 0.9838; 0.6487 0.8239 0.2657; 0.8093 0.4833 0.9754", "H": "0.7506 0.6152 0.9625"}}, "notes_on_the_results": {"doubts": ["The rutile cell is partly rebuilt, since its framework has 1 bond that the ideal phase lacks."]}, "run_times": ["a search with the learned potential PET-MAD, 2 runs (25 atoms): 132 to 155 s each on 16 vCPUs (AMD EPYC).", "a search with the learned potential PET-MAD, 2 runs (25 atoms): 258 to 325 s each on 32 vCPUs (AMD EPYC).", "PBEsol relaxation in VASP, 12 runs (25 atoms): 224 to 639 s each on 16 vCPUs (AMD EPYC, Intel Xeon).", "PBEsol forces on displaced atoms in VASP, 18 runs (25 atoms): 791 to 1,648 s each on 16 vCPUs (AMD EPYC, Intel Xeon).", "r²SCAN+rVV10 relaxation in VASP, 3 runs (25 atoms): 763 to 1,459 s each on 16 vCPUs (AMD EPYC, Intel Xeon).", "PBEsol permittivity and Born charges by perturbation theory in VASP, 3 runs (25 atoms): 743 to 1,550 s each on 16 vCPUs (AMD EPYC).", "r²SCAN+rVV10 forces on displaced atoms in VASP, 13 runs (25 atoms): 521 to 1,367 s each on 16 vCPUs (AMD EPYC, Intel Xeon).", "r²SCAN+rVV10 relaxation under constant forces in VASP, 2 runs (25 atoms): 1,831 to 1,902 s each on 16 vCPUs (AMD EPYC, Intel Xeon).", "r²SCAN+rVV10 levels on a fine mesh in VASP (25 atoms): 530 s on 16 vCPUs (Intel Xeon).", "PBEsol relaxation under constant forces in VASP, 2 runs (25 atoms): 302 to 456 s each on 16 vCPUs (Intel Xeon).", "PBEsol levels on a fine mesh in VASP, 3 runs (25 atoms): 220 to 461 s each on 16 vCPUs (AMD EPYC, Intel Xeon).", "LDA relaxation in VASP, 2 runs (25 atoms): 245 to 420 s each on 16 vCPUs (AMD EPYC).", "LDA forces on displaced atoms in VASP, 7 runs (25 atoms): 165 to 1,126 s each on 16 vCPUs (AMD EPYC, Intel Xeon).", "LDA permittivity and Born charges by perturbation theory in VASP (25 atoms): 1,629 s on 16 vCPUs (AMD EPYC).", "LDA relaxation under constant forces in VASP, 2 runs (25 atoms): 414 to 423 s each on 16 vCPUs (AMD EPYC).", "LDA levels on a fine mesh in VASP (25 atoms): 272 s on 16 vCPUs (AMD EPYC).", "HSE06 single point in VASP, 2 runs (25 atoms): 621 to 730 s each on 32 vCPUs (AMD EPYC).", "dielectric-dependent hybrid single point in VASP (25 atoms): 508 s on 32 vCPUs (Intel Xeon)."]}